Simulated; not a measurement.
{"formula": "Ca4Ag3Bi8", "space_group": "P-4m2", "property": "orbital make-up of the electronic states", "method": {"name": "r²SCAN+rVV10, with Löwdin's projections of the states", "program": "our DFT code", "known_error": "In our tests on 61 crystals, our DFT code and VASP agreed within 0.05 eV on a centre and 1 point on a share nine times in ten, but another choice of orbitals often changes a share by 10 to 60% of itself, and typically moves a centre by 0.1 eV, or by 0.3 for an early metal's d and 0.7 for a metal's p."}, "notes": ["Our DFT code projects the states on free atoms' orbitals, made orthogonal by Löwdin's method, and our own script averages over energy, so counts and shares are approximate.", "A shell's centre is the mean energy of the middle 80% of its filled states, over all its element's atoms, and its marks are the means around their 10% and 90% points. Its count includes its share of the bonds, so a formally empty shell has one too.", "Energies are from the Fermi level, and states are counted down to −12 eV, or −17 for Bi 6s and Bi 6p. A shell may have gaps between its marks, so its centre is a mean and needn't be a level. Weight in a distant band can pull a mark far out, and the centre too.", "Densities of states are of both spins, and are converged to about 5%, except beside narrow peaks and in dips. Those at the Fermi level are averaged over about 0.1 eV, so beside a steep edge they take in its tail.", "The rest of the states lies in shells that aren't named, such as most elements' outer s, or in no orbital, as between the atoms. Most metals' empty p shells aren't projected on, so their neighbours' counts and shares take in part of that weight.", "The empty d shell of Ca is projected on for the shares, and not for the counts.", "The d shell of Ca is wide enough to take in part of the neighbours' states, so its weight at the Fermi level can be too high.", "These states are calculated without spin–orbit coupling, which would split Bi 6p."], "values": {"filled_shells": {"Ag 4d": {"electrons_per_atom": 9.8, "centre_eV": -5.0, "lower_mark_eV": -5.4, "upper_mark_eV": -4.0}, "Bi 6s": {"electrons_per_atom": 1.9, "centre_eV": -10.81, "lower_mark_eV": -12.0, "upper_mark_eV": -6.7}, "Bi 6p": {"electrons_per_atom": 3.8, "centre_eV": -2.29, "lower_mark_eV": -5.0, "upper_mark_eV": -0.4}}, "states_at_the_fermi_level_per_eV_per_atom": 0.54, "mean_states_per_eV_per_atom_in_ranges_from_the_fermi_level": {"−1.5 to 0 eV": 0.58, "−0.3 to 0 eV": 0.65, "0 to 0.3 eV": 0.52, "0 to 1.5 eV": 0.34}, "shares_at_the_fermi_level_percent": {"Bi 6p": 71, "Ca 3d": 17, "Ag 4d": 3, "Bi 6s": 2, "the rest": 6}, "states_at_the_fermi_level_per_eV_per_atom_of_its_element": {"Ca 3d": 0.35, "Ag 4d": 0.084, "Bi 6s": 0.024, "Bi 6p": 0.73}}, "structure": {"cell": {"a": 4.62, "c": 19.624}, "sites": [["Ca", "2g", 0, 0.5, 0.1223], ["Ca", "2g", 0, 0.5, 0.6112], ["Ag", "1a", 0, 0, 0], ["Ag", "1b", 0.5, 0.5, 0], ["Ag", "1c", 0.5, 0.5, 0.5], ["Bi", "2e", 0, 0, 0.2578], ["Bi", "2f", 0.5, 0.5, 0.2549], ["Bi", "2g", 0, 0.5, 0.417], ["Bi", "2g", 0, 0.5, 0.9065]], "relaxed_in": "r²SCAN+rVV10", "starting_structure": "a calculated one from the Alexandria database"}, "ground_state": {"method": "r²SCAN+rVV10", "program": "our DFT code", "energy_above_hull_meV_per_atom": 85, "magnetic_order": "none"}, "notes_on_the_results": {"notes": ["Within 1.5 eV of the Fermi level the density of states, per eV and atom and averaged over about 0.1 eV, is highest (0.68) at −0.15 eV. Within 1.5 eV of the Fermi level it is lowest (0.14) at +1.45 eV."]}, "run_times": {"this_property": ["Our DFT code, r²SCAN+rVV10 single point with density of states, 2 runs (15 atoms, 192 k-points, 784-point k-mesh for the density of states): 2.0 to 2.3 min each on 16 vCPUs (Intel Xeon).", "Of these, the runs added for the analysis of the shells (methods run: r²SCAN+rVV10) used 32 vCPU-minutes.", "Of these, the runs added for the analysis of the Fermi level (methods run: r²SCAN+rVV10) used 37 vCPU-minutes.", "A calculation may also rest on runs that weren't added for it."]}}